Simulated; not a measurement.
{"formula": "Rb3Ca2PaSe6", "space_group": "C2/m", "property": "electric field gradients and quadrupole couplings", "method": {"name": "r²SCAN+rVV10", "program": "dft", "known_error": "In our tests on 74 crystals, 83 quadrupole couplings of various elements lay typically 10% from the measured ones, and within 25% four times in five, though small ones can be far off."}, "notes": ["The gradients are for atoms at rest. Vzz is the tensor's principal value of largest size. A coupling is the size of eQVzz/h, for the isotope's tabulated quadrupole moment Q (Stone, IAEA, INDC(NDS)-0833, 2021). A site's number counts its element's sites in the structure's order. The gradients are calculated with harder PAW data than usual, which can change the gradients at elements other than Pa by about a tenth.", "Spin–orbit coupling is left out, which can move the gradients at and beside Pa. In our tests it moved some heavy elements' by next to nothing, and Bi's in Bi₂Se₃ by over half.", "The remaining notes are on the crystal's structure and ground state.", "Few compounds of Pa have been made, so a missing competing phase is likelier than usual.", "The gap in r²SCAN+rVV10 is typically 20 to 30% too narrow, by our tests.", "With spin–orbit coupling a gap in r²SCAN+rVV10 is usually too narrow, so it needn't be nearer the real one than the gap without."], "caution": "Some of these results are doubtful; see the notes after them.", "structure": {"cell": {"a": 7.386, "b": 12.78, "c": 8.236, "beta": 107.31}, "sites": [["Rb", "2a", 0, 0, 0], ["Rb", "4g", 0, 0.3268, 0], ["Ca", "4h", 0, 0.166, 0.5], ["Pa", "2d", 0, 0.5, 0.5], ["Se", "4i", 0.2529, 0, 0.7002], ["Se", "8j", 0.2233, 0.3425, 0.6975]], "relaxed_in": "r²SCAN+rVV10", "starting_structure": "a calculated one from the Alexandria database"}, "values": {"sites": {"Rb1": {"Vzz_1e21_V_per_m2": -5.69, "asymmetry": 0.11, "isotope": "87Rb", "quadrupole_coupling_size_MHz": 18.4, "highest_NQR_line_MHz": 9.2}, "Rb2": {"Vzz_1e21_V_per_m2": -5.25, "asymmetry": 0.01, "isotope": "87Rb", "quadrupole_coupling_size_MHz": 16.9, "highest_NQR_line_MHz": 8.47}, "Ca": {"Vzz_1e21_V_per_m2": 0.69, "asymmetry": 0.2, "isotope": "43Ca", "quadrupole_coupling_size_MHz": 0.678, "highest_NQR_line_MHz": 0.145}, "Pa": {"Vzz_1e21_V_per_m2": 6.29, "asymmetry": 0.1, "Vzz_axis": "at 56° to its shortest bond (to Se)"}, "Se1": {"Vzz_1e21_V_per_m2": 0.35, "asymmetry": 0.34}, "Se2": {"Vzz_1e21_V_per_m2": -0.4, "asymmetry": 0.96}}}, "ground_state": {"method": "r²SCAN+rVV10", "program": "dft", "energy_above_hull_meV_per_atom": 0, "magnetic_order": "none"}, "notes_on_the_results": {"notes": ["Where the asymmetry is near 1, Vzz's sign and axis say little."]}, "run_times": {"this_property": ["r²SCAN+rVV10 single point with electric field gradients (12 atoms, 5×5×5 k-mesh, 800 eV cutoff): 57 s on 16 vCPUs (Intel Xeon)."]}}